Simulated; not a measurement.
{"formula": "Al2O3", "space_group": "R-3c", "property": "the electronic permittivity and Born charges in a chosen functional, on the same structure", "method": {"name": "the electrons' response, starting from the crystal as relaxed in r²SCAN", "program": "our DFT code", "settings": {"functional": "r2scan"}, "run_in": "r²SCAN", "as_run": ["Our DFT code calculated the response to a field by perturbation theory in r²SCAN, on the structure from r²SCAN."], "by_quantity": ["birefringence: r²SCAN, on the structure from r²SCAN, of the electrons alone, at long wavelengths; in size", "electronic permittivity: r²SCAN, on the structure from r²SCAN", "refractive index: r²SCAN, on the structure from r²SCAN, of the electrons alone, at long wavelengths"], "in_general": "Perturbation theory in the chosen functional, with no U, gives the electrons' response to a uniform field, with local fields and exchange and correlation. The structure and magnetic order stay the ground state's, so a difference between functionals is the electrons' alone. Against about 20 crystals' measurements, the mean permittivity in PBEsol was typically 10% high, in r²SCAN 4% high and in HSE06 2% off, more at narrow gaps. Our DFT code, or in a repeat VASP, gives the permittivity and the Born charges, and our own scripts impose the crystal's symmetry and the charges' sum rule, and take square roots for the indices."}, "notes": ["Our DFT code calculated the response to a field by perturbation theory in r²SCAN, on the structure from r²SCAN."], "structure": {"cell": {"a": 4.759, "c": 12.995}, "sites": [["Al", "12c", 0, 0, 0.1481], ["O", "18e", 0.3064, 0, 0.25]], "relaxed_in": "r²SCAN", "starting_structure": "a measured one from the Crystallography Open Database"}, "values": {"electronic_permittivity_in_r²SCAN": 3.06, "refractive_index_in_r²SCAN": 1.748, "birefringence_in_r²SCAN": 0.009}, "notes_on_the_results": {"notes": ["Electronic permittivity ε∞, with the ions held: 3.07 in the plane of a and b and 3.04 along c, with a mean of 3.06. Well below the gap and above the vibrations, the mean gives a refractive index of 1.748, and the birefringence is 0.009, with the lower index for a field along c.", "Born charges in e, as means over directions: Al +2.97, O −1.98 (principal values −2.24, −2.08 and −1.62)."]}, "run_times": {"this_calculation": ["Our DFT code, r²SCAN single point (10 atoms, 100 k-points): 4 s on 4 vCPUs (Intel Xeon).", "Our DFT code, r²SCAN DFPT permittivity and Born charges with their ground state (10 atoms, 100 k-points, 144-point k-mesh for the field's response in a reduced basis): 3.5 min on 4 vCPUs (Intel Xeon).", "Together these used 14 vCPU-minutes."]}}